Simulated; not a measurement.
{"formula": "ThAu2", "space_group": "P6/mmm", "property": "surface energy and work function", "of": {"face": "(0 0 0 1)", "termination": "half a plane of Au, with Th at 1.72 Å beneath it as cut"}, "method": {"name": "r²SCAN on a slab", "program": "dft", "known_error": "In our r²SCAN tests, work functions were 0.2 eV too low on average and up to 0.7 (37 faces of 16 crystals), and five elements' mean surface energies within 21% of measurement; compounds' are untested."}, "notes": ["The slab was started in the crystal's magnetic order, and no other was tried at the face.", "The surface stress is rough: in our test on one face of a metal, it went from 0.8 to 1.9 N/m with the mesh and the thickness.", "The cut leaves half of one plane on each side, and a face that ends in a whole plane can have very different values.", "The slab is bare and stoichiometric. A learned potential (PET-OMat) chose its cut and starting positions, from which r²SCAN relaxed it. A reconstruction may have been missed, and no other thickness was tried.", "The values leave out spin–orbit coupling."], "structure": {"cell": {"a": 4.78, "c": 3.449}, "sites": [["Th", "1a", 0, 0, 0], ["Au", "2d", "1/3", "2/3", 0.5]], "relaxed_in": "r²SCAN", "starting_structure": "a measured one from the Crystallography Open Database", "slab": {"atoms": 24, "thickness_A": 13.8, "surface_cell": {"a": 4.78, "b": 8.28, "gamma": 90.0}}}, "values": {"surface_energy_J_per_m2": 1.17, "work_function_eV": 3.96, "tensile_surface_stress_averaged_over_directions_N_per_m": 1.0, "outer_atoms_move_out_from_slab_middle_A": {"Au": -0.2}}, "ground_state": {"method": "r²SCAN", "program": "dft", "energy_above_hull_meV_per_atom": 0, "magnetic_order": "none"}, "notes_on_the_results": {"notes": ["The cut breaks 30.3 Th–Au (3.25 Å), 15.2 Au–Au (2.76 to 3.45 Å) and 5.1 Th–Th (3.45 Å) bonds per nm², for the two new faces together.", "Another cut of this face gives 1.25 J/m², as the mean of its two sides."]}, "run_times": {"this_property": ["The learned potential PET-OMat, first guess at the structure, which DFT may not use (3 atoms): 7 s on 4 vCPUs (Intel Xeon).", "The learned potential PET-OMat, screening and relaxations of candidate slabs, 3 runs (at most 96 atoms): from 19 s (1 face) to 88 s (12 faces) on 16 vCPUs, summing to 2.1 min.", "r²SCAN relaxation in a fixed cell, 6 runs (spin-polarised, cell with vacuum): from 36 s (12 atoms, 64 k-points, 5 steps) to 3.9 min (24 atoms, 44 k-points, 5 steps) on 16 vCPUs, summing to 8.9 min.", "r²SCAN single point, 5 runs (spin-polarised, cell with vacuum): from 32 s (12 atoms, 144 k-points) to 8.8 min (24 atoms, 96 k-points) on 16 vCPUs (Intel Xeon), summing to 15 min.", "r²SCAN single point, 5 runs (spin-polarised): from 42 s (3 atoms, 2,736 k-points) to 9.7 min (6 atoms, 1,596 k-points) on 4 vCPUs (Intel Xeon), summing to 25 min.", "r²SCAN single point (24 atoms, 84 k-points, spin-polarised, cell with vacuum): 5 s on one H100 GPU.", "Together these used 8.7 vCPU-hours and 5 s of an H100.", "These runs were for 6 cuts of its faces together."]}}